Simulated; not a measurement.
{"material": "Al(111) on WSi-ended W₅Si₃(110) (W₅Si₃ structure)", "family": "metal films on ceramics with which they would react", "design": {"metal": "Al(111)", "substrate": "W5Si3(110):WSi"}, "interface": "Al(111) on WSi-ended W₅Si₃(110) (W₅Si₃ structure)", "metal_structure": "fcc", "model": "A clean film on a clean face, at 0 K. It is strained to a common cell with at least six of its atoms to a layer, and never to a smaller one or a multiple of that, even where the two lattices match, so it usually meets the face at many different sites. The work of adhesion is the work to part them, or twice the metal's surface energy if that is less. The contact angle follows from it by the Young–Dupré equation.", "method": "r²SCAN+rVV10 with PAW at 450 eV, in the DFT code. The learned potential PET-MAD searched for the face's reconstruction and the film's placing, and DFT relaxed the lowest that it found, with the ceramic's lower half held and the film's outer layers rigid. There is no dipole correction. Each material's crystal and surface energy, and an insulator's band edges, were calculated once beforehand, and aren't among this design's timed runs.", "check_against_measurements": {"summary": "This method failed its check. On 45 pairs that would react, changes in the work of adhesion were 1.3 J/m² from those of liquid drops, mostly read at second hand, where 0.45 was allowed and predicting none gives 0.94. Under half of the large changes had the right sign. The drops' works were divided by 0.78, for temperature. A real drop lies on the products of its reaction, while this film lies on the unreacted crystal. The angle was not scored, and the height and any barrier are unchecked.", "properties": {}}, "warnings": ["This face's ending names its highest atoms, or an ionic crystal's highest cation, which needn't make up its whole outer plane."], "caution": "Some of these results are doubtful; see the notes after them.", "work_of_adhesion_J_per_m2": 2.06, "work_to_part_J_per_m2": 3.37, "work_to_part_before_sides_relax_J_per_m2": 4.34, "work_to_part_by_PET_MAD_J_per_m2": 3.1, "given_back_as_sides_relax_J_per_m2": {"film": 0.66, "ceramic": 0.31}, "contact_angle_degrees": 0, "metal_surface_energy_J_per_m2": 1.03, "ceramic_surface_energy_mean_of_both_faces_J_per_m2": 2.75, "first_layer_above_highest_ceramic_atom_angstrom": 1.79, "first_layer_to_nearest_ceramic_atom": {"Al–W": {"least_angstrom": 2.61, "mean_angstrom": 2.7, "film_atoms": 10, "film_atoms_near_the_least": 10, "near_means_within_angstrom": 0.35}, "Al–Si": {"least_angstrom": 2.57, "mean_angstrom": 3.18, "film_atoms": 10, "film_atoms_near_the_least": 4, "near_means_within_angstrom": 0.35}}, "in_the_top_angstrom_of_a_cell_of_the_bare_face": "1 Si and 2 W", "area_angstrom2": 66.9, "film_principal_strains": [0.0316, -0.0584], "angle_as_laid_between_film_shortest_in_plane_bond_and_face_shortest_repeat_degrees": 14.1, "k_mesh": [4, 3, 1], "crystals": ["W₅Si₃ is indexed in I4/mcm, with a = 9.601 Å, c = 4.930 Å, as DFT relaxed it. It started from the Materials Project's entry mp-31219, which PET-MAD relaxed first."], "structure_relaxed_by_PET_MAD": {"cell_angstrom": [[5.54, 4.634, 0.0], [-3.366, 9.269, 0.0], [0.0, 0.0, 32.749]], "elements": ["W", "W", "W", "W", "Si", "Si", "W", "W", "W", "W", "Si", "Si", "Si", "Si", "W", "W", "W", "W", "W", "W", "W", "W", "Si", "Si", "W", "W", "W", "W", "Si", "Si", "Si", "Si", "W", "W", "W", "W", "Si", "Si", "W", "W", "W", "W", "Si", "Si", "Si", "Si", "W", "W", "W", "W", "W", "W", "W", "W", "Si", "Si", "W", "W", "W", "W", "Si", "Si", "Si", "Si", "Al", "Al", "Al", "Al", "Al", "Al", "Al", "Al", "Al", "Al", "Al", "Al", "Al", "Al", "Al", "Al", "Al", "Al", "Al", "Al", "Al", "Al", "Al", "Al", "Al", "Al", "Al", "Al", "Al", "Al", "Al", "Al", "Al", "Al", "Al", "Al", "Al", "Al", "Al", "Al"], "positions_angstrom": [[0.274, 5.359, 17.904], [-1.449, 9.949, 18.046], [2.749, 6.363, 18.155], [1.158, 10.796, 18.043], [0.594, 8.085, 17.98], [2.365, 3.445, 18.047], [2.923, 8.936, 17.141], [4.579, 4.291, 17.065], [-1.61, 7.278, 17.023], [0.112, 2.677, 17.077], [-0.665, 4.995, 15.653], [-2.326, 9.65, 15.704], [3.645, 6.584, 15.755], [1.954, 11.194, 15.691], [1.093, 6.962, 15.642], [2.769, 2.319, 15.693], [0.246, 9.258, 15.654], [1.952, 4.638, 15.696], [-1.589, 7.287, 14.332], [0.094, 2.661, 14.351], [2.896, 8.917, 14.328], [4.598, 4.294, 14.343], [0.659, 8.11, 13.381], [2.351, 3.469, 13.406], [2.807, 6.253, 13.309], [1.11, 10.901, 13.293], [0.233, 5.317, 13.293], [-1.466, 9.966, 13.302], [-0.42, 1.16, 12.293], [-2.103, 5.79, 12.29], [-1.264, 3.474, 12.293], [-2.946, 8.113, 12.29], [-0.616, 7.644, 11.274], [1.067, 3.01, 11.274], [1.948, 8.576, 11.274], [3.631, 3.941, 11.274], [1.508, 5.793, 11.167], [-0.175, 10.427, 11.167], [3.756, 6.61, 10.247], [2.073, 11.244, 10.247], [-0.741, 4.976, 10.247], [-2.424, 9.611, 10.247], [-1.482, 7.33, 8.897], [0.201, 2.696, 8.897], [2.814, 8.89, 8.897], [4.497, 4.256, 8.897], [0.242, 9.277, 8.89], [1.925, 4.643, 8.89], [1.09, 6.943, 8.89], [-0.593, 11.578, 8.89], [-0.7, 4.992, 7.539], [-2.383, 9.626, 7.539], [3.715, 6.595, 7.539], [2.032, 11.229, 7.539], [1.508, 5.794, 6.473], [-0.175, 10.428, 6.473], [1.947, 8.574, 6.581], [3.63, 3.94, 6.581], [-0.614, 7.646, 6.581], [1.069, 3.012, 6.581], [4.277, 8.11, 5.501], [2.594, 12.744, 5.501], [-0.42, 1.159, 5.5], [-2.102, 5.793, 5.5], [1.063, 11.138, 20.651], [-0.541, 8.826, 20.366], [3.747, 10.608, 19.419], [2.156, 8.633, 20.011], [-0.426, 13.843, 20.324], [-1.588, 11.42, 20.283], [2.541, 12.77, 19.286], [-2.498, 15.606, 20.317], [1.348, 17.524, 19.516], [1.691, 15.079, 19.337], [2.487, 11.929, 22.67], [1.103, 9.519, 22.688], [-0.322, 7.228, 22.626], [3.915, 9.566, 22.099], [0.934, 14.265, 22.61], [-0.483, 12.004, 22.675], [3.725, 14.299, 22.651], [-0.706, 16.534, 22.624], [-2.091, 14.218, 22.619], [2.096, 16.585, 22.178], [3.859, 12.658, 24.946], [2.534, 10.341, 24.946], [1.209, 8.024, 24.946], [-0.117, 5.707, 24.946], [2.295, 14.976, 24.946], [0.97, 12.658, 24.946], [-0.355, 10.341, 24.946], [0.732, 17.293, 24.946], [-0.594, 14.976, 24.946], [-1.919, 12.658, 24.946], [1.05, 11.114, 27.249], [-0.276, 8.796, 27.249], [3.939, 11.114, 27.249], [2.613, 8.796, 27.249], [-0.514, 13.431, 27.249], [-1.839, 11.114, 27.249], [2.375, 13.431, 27.249], [-2.078, 15.748, 27.249], [2.136, 18.065, 27.249], [0.811, 15.748, 27.249]]}, "structure_relaxed_by_DFT": {"cell_angstrom": [[5.54, 4.634, 0.0], [-3.366, 9.269, 0.0], [0.0, 0.0, 32.749]], "elements": ["W", "W", "W", "W", "Si", "Si", "W", "W", "W", "W", "Si", "Si", "Si", "Si", "W", "W", "W", "W", "W", "W", "W", "W", "Si", "Si", "W", "W", "W", "W", "Si", "Si", "Si", "Si", "W", "W", "W", "W", "Si", "Si", "W", "W", "W", "W", "Si", "Si", "Si", "Si", "W", "W", "W", "W", "W", "W", "W", "W", "Si", "Si", "W", "W", "W", "W", "Si", "Si", "Si", "Si", "Al", "Al", "Al", "Al", "Al", "Al", "Al", "Al", "Al", "Al", "Al", "Al", "Al", "Al", "Al", "Al", "Al", "Al", "Al", "Al", "Al", "Al", "Al", "Al", "Al", "Al", "Al", "Al", "Al", "Al", "Al", "Al", "Al", "Al", "Al", "Al", "Al", "Al", "Al", "Al"], "positions_angstrom": [[0.242, 5.4, 17.857], [-1.462, 9.953, 17.992], [2.756, 6.374, 18.124], [1.174, 10.854, 17.989], [0.61, 8.115, 17.935], [2.328, 3.485, 18.017], [2.953, 8.957, 17.122], [4.566, 4.317, 17.064], [-1.626, 7.312, 17.017], [0.095, 2.68, 17.046], [-0.667, 5.017, 15.624], [-2.348, 9.667, 15.677], [3.629, 6.596, 15.727], [1.953, 11.212, 15.661], [1.077, 6.975, 15.621], [2.76, 2.338, 15.677], [0.236, 9.278, 15.635], [1.926, 4.647, 15.659], [-1.589, 7.308, 14.317], [0.09, 2.662, 14.334], [2.889, 8.93, 14.329], [4.588, 4.301, 14.328], [0.656, 8.129, 13.37], [2.343, 3.476, 13.394], [2.811, 6.262, 13.3], [1.105, 10.912, 13.286], [0.223, 5.333, 13.286], [-1.474, 9.973, 13.296], [-0.422, 1.163, 12.28], [-2.108, 5.796, 12.284], [-1.263, 3.48, 12.287], [-2.948, 8.117, 12.279], [-0.616, 7.644, 11.274], [1.067, 3.01, 11.274], [1.948, 8.576, 11.274], [3.631, 3.941, 11.274], [1.508, 5.793, 11.167], [-0.175, 10.427, 11.167], [3.756, 6.61, 10.247], [2.073, 11.244, 10.247], [-0.741, 4.976, 10.247], [-2.424, 9.611, 10.247], [-1.482, 7.33, 8.897], [0.201, 2.696, 8.897], [2.814, 8.89, 8.897], [4.497, 4.256, 8.897], [0.242, 9.277, 8.89], [1.925, 4.643, 8.89], [1.09, 6.943, 8.89], [-0.593, 11.578, 8.89], [-0.7, 4.992, 7.539], [-2.383, 9.626, 7.539], [3.715, 6.595, 7.539], [2.032, 11.229, 7.539], [1.508, 5.794, 6.473], [-0.175, 10.428, 6.473], [1.947, 8.574, 6.581], [3.63, 3.94, 6.581], [-0.614, 7.646, 6.581], [1.069, 3.012, 6.581], [4.277, 8.11, 5.501], [2.594, 12.744, 5.501], [-0.42, 1.159, 5.5], [-2.102, 5.793, 5.5], [1.072, 11.078, 20.583], [-0.528, 8.798, 20.287], [3.743, 10.642, 19.428], [2.153, 8.63, 19.931], [-0.412, 13.845, 20.274], [-1.538, 11.431, 20.208], [2.52, 12.8, 19.314], [-2.484, 15.594, 20.258], [1.335, 17.559, 19.474], [1.704, 15.126, 19.349], [2.522, 11.896, 22.581], [1.138, 9.496, 22.634], [-0.271, 7.204, 22.584], [3.942, 9.535, 22.068], [0.957, 14.222, 22.585], [-0.465, 11.959, 22.62], [3.755, 14.259, 22.593], [-0.691, 16.489, 22.545], [-2.088, 14.169, 22.559], [2.103, 16.534, 22.106], [3.857, 12.645, 24.887], [2.531, 10.328, 24.887], [1.206, 8.01, 24.887], [-0.119, 5.693, 24.887], [2.293, 14.962, 24.887], [0.968, 12.645, 24.887], [-0.358, 10.328, 24.887], [0.729, 17.279, 24.887], [-0.596, 14.962, 24.887], [-1.921, 12.645, 24.887], [1.047, 11.1, 27.19], [-0.278, 8.783, 27.19], [3.936, 11.1, 27.19], [2.611, 8.783, 27.19], [-0.516, 13.417, 27.19], [-1.842, 11.1, 27.19], [2.372, 13.417, 27.19], [-2.08, 15.734, 27.19], [2.134, 18.052, 27.19], [0.809, 15.734, 27.19]]}, "work_of_adhesion_is_capped": "The calculated work to part is larger than the metal's own work of cohesion, so the work of adhesion is the latter. The work to part is the interface's, and a margin of under about 0.1 J/m² doesn't settle which would break first.", "notes_on_the_results": {"warnings": ["The first layer's atoms have moved sideways against one another by 0.6 Å in rms, so that layer has turned or rearranged under the rest of the film, and the results are for that structure. In PET-MAD this placing takes 3.10 J/m² to part, against a median of 3.07 for all 16.", "By PET-MAD's energies of known phases, these two would react, by 0.14 eV an atom. This is their contact before any new phase has grown."]}, "run_times": ["search of a film's placings with PET-MAD (104 atoms): 163 s on 16 vCPUs (AMD EPYC).", "r²SCAN+rVV10 relaxation of a slab, 5 runs (40 to 104 atoms): 30 to 432 s each on 16 vCPUs (AMD EPYC, Intel Xeon)."]}